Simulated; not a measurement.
{"formula": "V3Cr3Si2", "space_group": "Pmm2", "property": "plasma frequency and Fermi velocity", "method": {"name": "r²SCAN", "program": "The DFT code and BoltzTraP2 26.3.1", "known_error": "In our tests on 28 metals, its plasma frequencies missed the measured ones by 13% in the median and were mostly too high, most of all in the magnets Fe and FeSn, at 1.7 and 2.6 times the measured."}, "notes": ["BoltzTraP2 interpolated the bands from 173 irreducible k-points. The sums over the Fermi surface are at 300 K, without spin–orbit coupling. The plasma frequency is Drude's, unscreened. All electrons are taken to have one mean free path λ, which isn't calculated. Correlations that make electrons heavier are left out.", "These are the figures of the magnetic order that is given, and can change much with that order.", "The remaining notes are on the crystal's structure and ground state.", "r²SCAN puts the magnetic metals Cr, Fe and Co too low in energy beside many of their compounds, so one that has been made can seem unstable, most of all where that element is among its competing phases."], "caution": "The crystal's structure or ground state is in some doubt; see the notes after the results.", "structure": {"cell": {"a": 4.565, "b": 4.591, "c": 4.58}, "sites": [["V", "1a", 0, 0, 0], ["V", "2f", 0.2502, 0.5, 0.2528], ["Cr", "1a", 0, 0, 0.5019], ["Cr", "2h", 0.5, 0.2493, 0.7526], ["Si", "1b", 0, 0.5, 0.7519], ["Si", "1c", 0.5, 0, 0.2539]], "relaxed_in": "r²SCAN", "starting_structure": "a calculated one from the Open Quantum Materials Database"}, "values": {"plasma_frequency_eV": 2.79, "rms_fermi_velocity_1e5_m_per_s": 2.93, "resistivity_times_mean_free_path_1e-16_ohm_m2": 19.1, "lowest_plasma_frequency_eV": 2.24, "highest_plasma_frequency_eV": 3.5, "resistivity_times_mean_free_path_along_best_axis_1e-16_ohm_m2": 12.3, "resistivity_times_mean_free_path_along_worst_axis_1e-16_ohm_m2": 28.5}, "ground_state": {"method": "r²SCAN", "program": "dft", "energy_above_hull_meV_per_atom": 10, "magnetic_order": "antiferromagnetic"}, "notes_on_the_results": {"notes": ["The plasma frequency is 3.50 eV along b, 2.44 along c and 2.24 along a, with a root mean square of 2.79. On their own k-mesh, these sums have 0.42 states per eV and atom at the Fermi level.", "The resistivity times λ is 12.3 × 10⁻¹⁶ Ω m² along b, 24.5 along c and 28.5 along a, with a harmonic mean of 19.1.", "The remaining notes are on the crystal's structure and ground state.", "Another structure of this formula, one from the Materials Project in space group R32, lies 5 meV per atom below the crystal.", "DFT often gives a metal weak moments that the real one lacks, so this one's may not be real."]}, "run_times": {"this_property": ["r²SCAN single point with band energies, 3 runs (16 atoms, 448 k-points, spin-polarised): from 55 s (bands at 72 k-points) to 2.1 min (bands at 320 k-points) on 16 vCPUs (AMD EPYC), summing to 4.2 min.", "BoltzTraP2, band interpolation and Boltzmann transport, 2 runs (16 atoms, 26 bands): 5 s (72 irreducible k-points) and 5 s (173 irreducible k-points) on 4 vCPUs (Intel Xeon).", "Together these used 68 vCPU-minutes."]}}